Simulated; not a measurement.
{"formula": "Y4ZrN5", "space_group": "I4/m", "property": "surface energy and work function", "of": {"face": "(1 0 0)", "terminations": ["half a plane of YN, with ZrN at 0.74 Å beneath it as cut", "half a plane of YN, with Y at 0.78 Å beneath it as cut"]}, "method": {"name": "r²SCAN on a slab", "program": "dft", "known_error": "In our r²SCAN tests, work functions were 0.2 eV too low on average and up to 0.7 (37 faces of 16 crystals), and five elements' mean surface energies within 21% of measurement; compounds' are untested."}, "notes": ["Those differ slightly, which adds to the error of any difference between the runs, and can by itself fail a check.", "The surface stress is rough: in our test on one face of a metal, it went from 0.8 to 1.9 N/m with the mesh and the thickness.", "The cut leaves half of one plane on each side, and a face that ends in a whole plane can have very different values.", "The cut breaks 23.1 Y–Y (3.40 to 3.42 Å), 17.7 Y–N (2.40 to 2.52 Å), 15.0 Y–Zr (3.41 Å) and 4.1 Zr–N (2.30 Å) bonds per nm², for the two new faces together.", "The slab's two sides differ, so its energy and stress are their means, and any pair of numbers is in the order of the terminations.", "The slab is bare and stoichiometric. A learned potential (PET-OMat) chose its cut and starting positions, from which r²SCAN relaxed it, with its middle held. A reconstruction may have been missed, and no other thickness was tried."], "structure": {"cell": {"a": 7.617, "c": 4.824}, "sites": [["Y", "8h", 0.2008, 0.3996, 0], ["Zr", "2a", 0, 0, 0], ["N", "2b", 0, 0, 0.5], ["N", "8h", 0.0953, 0.7132, 0]], "relaxed_in": "r²SCAN", "starting_structure": "a calculated one from the Alexandria database", "slab": {"atoms": 60, "thickness_A": 11.4, "surface_cell": {"a": 4.82, "b": 15.23, "gamma": 90.0}}}, "values": {"mean_surface_energy_J_per_m2": 1.71, "work_function_eV": [1.82, 1.59], "mean_tensile_surface_stress_averaged_over_directions_N_per_m": 1.3, "outer_atoms_move_out_from_slab_middle_A": [{"Y": -0.04, "N": -0.06}, {"Y": -0.05, "N": -0.11}]}, "ground_state": {"method": "r²SCAN", "program": "dft", "energy_above_hull_meV_per_atom": 9, "magnetic_order": "none"}, "notes_on_the_results": {"notes": ["Another cut of this face gives 1.64 J/m², as the mean of its two sides.", "Another cut of this face gives 1.74 J/m²."]}, "run_times": {"this_property": ["The learned potential PET-OMat, first guess at the structure, which DFT may not use (10 atoms): 13 s on 4 vCPUs (Intel Xeon).", "The learned potential PET-OMat, screening and relaxations of candidate slabs, 3 runs (at most 112 atoms): from 42 s (1 face) to 2.6 min (14 faces) on 16 vCPUs, summing to 4.0 min.", "r²SCAN relaxation in a fixed cell, 2 runs (cell with vacuum, 6 steps): 1.9 min (50 atoms, 25 k-points) and 5.5 min (30 atoms, 40 k-points) on 4 vCPUs (Intel Xeon).", "r²SCAN single point, 3 runs: from 61 s (10 atoms, 1,872 k-points) to 7.2 min (50 atoms, 64 k-points, cell with vacuum) on 4 vCPUs, summing to 9.3 min.", "r²SCAN single point (10 atoms, 1,728 k-points): 51 s on 16 vCPUs (Intel Xeon Platinum 8488C).", "r²SCAN single point (30 atoms, 96 k-points, cell with vacuum): 5 s on one H100 GPU.", "r²SCAN relaxation in a fixed cell, 3 runs (cell with vacuum): from 40 s (30 atoms, 64 k-points, 7 steps) to 1.7 min (60 atoms, 24 k-points, 6 steps) on 16 vCPUs (AMD EPYC), summing to 3.6 min.", "r²SCAN single point (30 atoms, 144 k-points, cell with vacuum): 51 s on 16 vCPUs (AMD EPYC).", "r²SCAN single point, 3 runs: from 55 s (20 atoms, 864 k-points) to 2.0 min (60 atoms, 48 k-points, cell with vacuum) on 16 vCPUs (AMD EPYC), summing to 4.3 min.", "Together these used 4.8 vCPU-hours and 5 s of an H100.", "These runs were for 5 cuts of its faces together."]}}